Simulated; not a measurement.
{"formula": "Ba2P7Br", "space_group": "P2_1/m", "property": "relaxed structure and formation energy", "method": {"name": "r²SCAN+rVV10", "program": "dft", "known_error": "On compounds with a large volume per atom in our tests, it missed measured formation enthalpies by 0.06 eV per atom and volumes by 1.7% on average. Its competing phases and elements may have used any of our builds. Put on one zero, their energies agreed within 0.13 meV per atom in nine of ten, but about one magnetic run in fifty ended in another state."}, "notes": ["A learned potential took the relaxation's first steps, and DFT finished it. No distortion of lower symmetry was looked for, except any that an order of spins or orbitals brings, so the crystal may be unstable against one.", "The hull is built from a list of measured and predicted phases of these elements, in the same method. Most of those were relaxed by a learned potential and then loosely by DFT, which in a few left the potential's cell as it was.", "A label such as Ba1 counts that element's sites, in the structure's order.", "The formation energy is relative to bcc Ba, black P (measured enthalpies usually start from red P or else from white P, which lies higher) and solid Br₂.", "Our list of phases has no other structure of this formula, so none was compared.", "The gap in r²SCAN+rVV10 is typically 20 to 30% too narrow, by our tests."], "structure": {"cell": {"a": 6.323, "b": 6.851, "c": 11.892, "beta": 95.88}, "sites": [["Ba", "2e", 0.0666, 0.25, 0.352], ["Ba", "2e", 0.2869, 0.25, 0.9543], ["P", "2e", 0.4921, 0.25, 0.551], ["P", "2e", 0.8313, 0.25, 0.5929], ["P", "2e", 0.8328, 0.25, 0.7767], ["P", "4f", 0.3588, 0.079, 0.687], ["P", "4f", 0.3735, 0.5045, 0.1961], ["Br", "2e", 0.8459, 0.25, 0.0853]], "relaxed_in": "r²SCAN+rVV10", "before_relaxation": {"source": "a calculated one from the Materials Project", "space_group": "P2_1/m", "cell": {"a": 6.381, "b": 6.946, "c": 11.999, "beta": 95.87}, "sites": [["Ba", "2e", 0.0672, 0.25, 0.3524], ["Ba", "2e", 0.2866, 0.25, 0.9551], ["P", "2e", 0.494, 0.25, 0.5528], ["P", "2e", 0.8291, 0.25, 0.5944], ["P", "2e", 0.8304, 0.25, 0.7763], ["P", "4f", 0.3617, 0.0823, 0.6875], ["P", "4f", 0.3734, 0.5078, 0.1973], ["Br", "2e", 0.846, 0.25, 0.0858]]}}, "values": {"formation_energy_eV_per_atom": -0.943, "energy_above_hull_meV_per_atom": 0, "cohesive_energy_eV_per_atom": 4.02, "band_gap_eV": 1.71, "gap_is_direct": false, "least_direct_gap_eV": 2.05, "density_g_per_cm3": 3.7, "volume_Å3_per_atom": 25.62, "magnetic_order": "none", "dimensions_of_bonding": 3, "is_polar": false, "nearest_neighbours_Å": {"P–P": 2.14, "Ba–P": 3.31, "Ba–Br": 3.33}, "neighbours": {"Ba1": "8 P at 3.31 to 3.53 Å and 1 Br at 3.33 Å [2 more P at 3.83 Å]", "Ba2": "4 Br (1 at 3.33, 2 at 3.55 and 1 at 3.71 Å) and 7 P at 3.36 to 3.46 Å", "P1": "3 P (1 at 2.15 and 2 at 2.23 Å) and 1 Ba at 3.40 Å", "P2 and P5": "2 P at 2.14 to 2.18 Å (98 to 100° apart) and 3 Ba at 3.31 to 3.53 Å", "P3": "3 P (2 at 2.17 and 1 at 2.18 Å) and 1 Ba at 3.39 Å", "P4": "3 P (1 at 2.14, 1 at 2.23 and 1 at 2.34 Å) and 2 Ba at 3.46 and 3.50 Å", "Br": "5 Ba (2 at 3.33, 2 at 3.55 and 1 at 3.71 Å)"}, "lowest_mixture_of_other_formulas": [{"formula": "Ba3P14", "space_group": "P2_1/c", "share_of_atoms": 0.85, "formation_energy_eV_per_atom": -0.625, "structure_is_from": "the Materials Project"}, {"formula": "BaBr2", "space_group": "Pnma", "share_of_atoms": 0.15, "formation_energy_eV_per_atom": -2.556, "structure_is_from": "the Materials Project"}], "energy_above_that_mixture_meV_per_atom": -28}, "notes_on_the_results": {"notes": ["Through its 8 P and 1 Br, Ba1 shares a face with 1 Ba, edges with 4 Ba, and corners with 5 Ba. Through its 7 P and 4 Br, Ba2 shares faces with 3 Ba, edges with 4 Ba, and corners with 7 Ba.", "The relaxed crystal is itself among the listed phases, one from the Materials Project, and the Materials Project or the COD lists a sample in its space group.", "No moments survive from a start with parallel spins.", "The band gap is indirect, from the zone-boundary point k = (0, 0, 0.5) to the zone-boundary point k = (0.5, 0.5, 0). The least direct gap lies at the zone-boundary point k = (0.5, 0, 0). Here k is in the reciprocal axes of the conventional cell."]}, "run_times": {"relaxation_and_ground_state": ["r²SCAN+rVV10 single point, 2 runs (20 atoms): 9 s (24 k-points, spin-polarised) and 10 s (80 k-points) on 16 vCPUs (AMD EPYC).", "r²SCAN+rVV10 relaxation (20 atoms, 24 k-points, 6 steps): 14 s on 16 vCPUs (AMD EPYC).", "r²SCAN+rVV10 single point with band energies, 2 runs (20 atoms, 24 k-points): 12 s (bands at 44 k-points) and 18 s (bands at 75 k-points) on 16 vCPUs (AMD EPYC).", "Together these used 17 vCPU-minutes."]}}